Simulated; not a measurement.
{"formula": "Sc2Cu3", "space_group": "Fdd2", "property": "optical response and colour of a metal", "method": {"name": "r²SCAN", "program": "dft", "known_error": "In our tests on 21 metals, its reflectance near 633 nm missed the measured one by 4 percentage points in the median, but by 19 to 28 in copper, TiN and AuAl₂, and in an earlier test by 38 in VN."}, "notes": ["The spectrum is that of independent particles, without local fields or spin–orbit coupling. The free electrons' damping isn't calculated, but taken as 0.1 eV. The transitions between bands are smeared by 0.1 eV, and their lifetimes, which would smooth peaks and dips, are left out.", "A reflectance is a flat surface's at normal incidence, and the colour is that of its mirror reflection in daylight. They and ε are means over polarisations. The film is free-standing and has that mean ε, and the sunlight is AM1.5G. The sphere is far smaller than the wavelength, and a value for a range is a mean over photon energy.", "r²SCAN puts the filled d bands of Cu too high, so any transitions from them begin too low, in a true metal by some tenths of an eV.", "The lowest plasmon is taken as the first energy at which ε₁ rises through zero with an ε₂ under 2, or under 5 if that zero is sharp. The strongest peak of energy loss can lie far higher. Over 8 eV ε₁ often grazes zero, so the plasmon can be many eV wide, and another zero could have counted. Its energy hasn't been tested against measurement."], "structure": {"cell": {"a": 8.748, "b": 14.456, "c": 5.107}, "sites": [["Sc", "16b", 0.0793, 0.2, 0], ["Cu", "8a", 0, 0, 0.197], ["Cu", "16b", 0.0719, 0.1239, 0.5028]], "relaxed_in": "r²SCAN", "starting_structure": "a calculated one from the Alexandria database"}, "values": {"unscreened_plasma_energy_of_free_electrons_eV": 2.96, "least_unscreened_plasma_energy_over_polarisations_eV": 2.8, "polarisation_of_plasmon_and_onset": "none, as they are those of the mean ε", "lowest_plasmon_eV": 12.83, "interband_onset_eV": null, "reflectance_percent": {"450 nm": 41, "550 nm": 57, "633 nm": 67, "650 nm": 68}, "permittivity_at_633_nm": {"ε1": -11, "ε2": 12}, "interband_ε2": {"0.5 eV": 131, "0.75 eV": 73, "1 eV": 46, "1.25 eV": 34, "1.5 eV": 23, "2 eV": 11, "3 eV": 9.3, "5 eV": 6.7}, "plasmonic_quality_−ε1/ε2_at_633_nm": 0.9, "colour_CIELAB": {"L*": 81, "a*": 3, "b*": 17, "C*": 17}, "sunlight_absorbed_by_an_opaque_piece_percent": 35, "daylight_through_a_10_nm_film_percent": 40, "width_of_hyperbolic_range_eV": 0.0, "absorption_of_a_small_sphere_in_water_um2_per_um3": {"400 to 700 nm": 25, "700 to 1350 nm": 4.2}, "mean_interband_ε2_from_800_to_2500_nm": 55}, "ground_state": {"method": "r²SCAN", "program": "dft", "energy_above_hull_meV_per_atom": 58, "magnetic_order": "none"}, "notes_on_the_results": {"notes": ["The free electrons' plasma energy is 2.96 eV (3.0 along a, 3.0 along b and 2.8 along c). The mean ε₁ first rises through zero at 2.92 eV, but with an ε₂ of 9.1 that is too damped to count as a plasmon. The lowest zero that is sharp, or has little loss, is the plasmon at 12.83 eV.", "Up to 8 eV, the mean ε₂ of the transitions between bands has a local peak of 10 at 3.2 eV. It is already over 1 at 0.3 eV, the lowest energy that is looked at, so no onset is given. A clear window, in which it stays under 1 just above the plasmon, is looked for only where the plasmon lies under 5 eV.", "At 633 nm, by axis, ε is −15 + 14i along a, −6.6 + 9.0i along b and −11 + 13i along c. Depending on the polarisation, it reflects 72% along a, 60% along b and 68% along c, a contrast of 12 points.", "The absorption of a small sphere of it in water has no strong, clear peak between 0.5 and 5 eV, but rises to 72 μm² per μm³ by 5 eV. The sphere's plasmon needs ε₁ near −3.5 and a small ε₂.", "From 2.51 eV to 3.76 eV, ε₁ is negative for one polarisation and positive for another, and that is the widest of several such stretches. But to count as hyperbolic it has to be larger in size than ε₂ in both, and no such range is 0.05 eV wide. Within that stretch it comes nearest at 2.72 eV, where ε is −2.1 + 8.3i along a, 1.7 + 8.9i along b and −0.60 + 7.8i along c."]}, "run_times": {"this_property": ["r²SCAN single point with independent-particle optics (10 atoms, 375 k-points, 149 bands, k·p interpolation between the k-points): 2.1 min on 4 vCPUs (AMD EPYC)."]}}